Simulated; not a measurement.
{"series": "Ions by the loss of X from CoF2X, in the gas", "what_changes": "the ligand X", "about": "These values are gathered from the members' own records, and the series may have further members that aren't given here. A pair of members is compared in the methods that have both. The methods disagree on it if two put it in opposite orders, each by more than any stated margin, and it's otherwise too close to tell if one is within that margin. Signs are counted likewise. A percentage is null where the mean size is within the margin. Agreement between methods doesn't show that they're right.", "quantities": [{"quantity": "the threshold at 0 K of dissociative attachment, with the electron on what is lost, in eV", "methods_and_checks": ["A threshold is the least energy that an electron has to bring for the parts at rest, with no barrier or resonance calculated, and a negative one means that the step gives out energy. Single points in PySCF, in a triple-zeta basis with diffuse functions (quadruple zeta for CCSD(T)), on ωB97X-D3(BJ) structures, with a shared spin–orbit shift and, unless the value is vertical, zero-point energy. A member may never have been made. Each ion has the lowest form that any start reached. Other isomers weren't searched for, and may lie lower. Thresholds of attachment aren't checked against measurements."], "members": [{"member": "e⁻ + CoHF2 → CoF2 + H⁻ (X = H)", "note": "In the reference determinant of CCSD(T), CoHF2 is a mixture of spins (⟨S²⟩ is 2.26, against 2.00 for a pure triplet), which makes CCSD(T) and B2GP-PLYP-D3(BJ) less sure.", "ωB97M-V": 0.43, "PBE0-D3(BJ)": 0.59, "r²SCAN-D4": 1.06, "B2GP-PLYP-D3(BJ)": 0.38, "CCSD(T)": 0.59}, {"member": "e⁻ + CoF3 → CoF2 + F⁻ (X = F)", "ωB97M-V": -0.43, "PBE0-D3(BJ)": -0.22, "r²SCAN-D4": 0.39, "B2GP-PLYP-D3(BJ)": -0.58, "CCSD(T)": -0.22}, {"member": "e⁻ + CoF2Cl → CoF2 + Cl⁻ (X = Cl)", "ωB97M-V": -1.72, "PBE0-D3(BJ)": -1.45, "r²SCAN-D4": -0.85, "B2GP-PLYP-D3(BJ)": -1.8, "CCSD(T)": -1.52}, {"member": "e⁻ + CoF2(NH2) → CoF2 + NH2⁻ (X = NH2, amido)", "ωB97M-V": 0.84, "PBE0-D3(BJ)": 1.12, "r²SCAN-D4": 1.62, "B2GP-PLYP-D3(BJ)": 0.75, "CCSD(T)": 1.0}, {"member": "e⁻ + CoF2(OH) → CoF2 + OH⁻ (X = OH, hydroxo)", "ωB97M-V": 0.3, "PBE0-D3(BJ)": 0.54, "r²SCAN-D4": 1.11, "B2GP-PLYP-D3(BJ)": 0.15, "CCSD(T)": 0.46}], "agreement": {"margin": 0.05, "all methods": {"on_each_member's_sign": {"agree": 4, "disagree": 1}, "on_each_pair's_order": {"agree": 9, "disagree": 0, "too_close_to_tell": 1}}, "PBE0-D3(BJ) against ωB97M-V": {"on_each_member's_sign": {"agree": 5, "disagree": 0}, "on_each_pair's_order": {"agree": 9, "disagree": 0, "too_close_to_tell": 1}, "mean_difference": 0.232, "mean_absolute_difference_as_percent_of_the_mean_size": 31.2, "mean_absolute_difference_in_changes_between_members_as_percent_of_their_mean_size": 5.0}, "r²SCAN-D4 against ωB97M-V": {"on_each_member's_sign": {"agree": 4, "disagree": 1}, "on_each_pair's_order": {"agree": 9, "disagree": 0, "too_close_to_tell": 1}, "mean_difference": 0.782, "mean_absolute_difference_as_percent_of_the_mean_size": 105.1, "mean_absolute_difference_in_changes_between_members_as_percent_of_their_mean_size": 8.7}, "B2GP-PLYP-D3(BJ) against ωB97M-V": {"on_each_member's_sign": {"agree": 5, "disagree": 0}, "on_each_pair's_order": {"agree": 10, "disagree": 0}, "mean_difference": -0.104, "mean_absolute_difference_as_percent_of_the_mean_size": 14.0, "mean_absolute_difference_in_changes_between_members_as_percent_of_their_mean_size": 4.5}, "CCSD(T) against ωB97M-V": {"on_each_member's_sign": {"agree": 5, "disagree": 0}, "on_each_pair's_order": {"agree": 10, "disagree": 0}, "mean_difference": 0.178, "mean_absolute_difference_as_percent_of_the_mean_size": 23.9, "mean_absolute_difference_in_changes_between_members_as_percent_of_their_mean_size": 2.3}}}, {"quantity": "the threshold at 0 K of dissociative ionisation, in eV", "methods_and_checks": ["A threshold is the least energy that an electron has to bring for the parts at rest, with no barrier or resonance calculated, and a negative one means that the step gives out energy. Single points in PySCF, in a triple-zeta basis with diffuse functions (quadruple zeta for CCSD(T)), on ωB97X-D3(BJ) structures, with a shared spin–orbit shift and, unless the value is vertical, zero-point energy. A member may never have been made. Each ion has the lowest form that any start reached. Other isomers weren't searched for, and may lie lower. The check that follows covers only the members that are marked as within it. On 16 measured thresholds of dissociative ionisation (of halomethanes, three hydrides and three carbonyls), ωB97M-V is off by a mean of 0.25 eV (2.1%), which passes the limit of 3% that was set beforehand, as do its trends."], "members": [{"member": "e⁻ + CoHF2 → CoF2⁺ + H + 2 e⁻ (X = H)", "note": "In the reference determinant of CCSD(T), CoHF2 is a mixture of spins (⟨S²⟩ is 2.26, against 2.00 for a pure triplet), which makes CCSD(T) and B2GP-PLYP-D3(BJ) less sure.", "ωB97M-V": 12.45, "PBE0-D3(BJ)": 12.19, "r²SCAN-D4": 12.26, "B2GP-PLYP-D3(BJ)": 12.23, "CCSD(T)": 12.47}, {"member": "e⁻ + CoF3 → CoF2⁺ + F + 2 e⁻ (X = F)", "ωB97M-V": 14.16, "PBE0-D3(BJ)": 14.02, "r²SCAN-D4": 14.2, "B2GP-PLYP-D3(BJ)": 14.11, "CCSD(T)": 14.28}, {"member": "e⁻ + CoF2Cl → CoF2⁺ + Cl + 2 e⁻ (X = Cl)", "ωB97M-V": 13.12, "PBE0-D3(BJ)": 13.09, "r²SCAN-D4": 13.25, "B2GP-PLYP-D3(BJ)": 13.04, "CCSD(T)": 13.17}, {"member": "e⁻ + CoF2(NH2) → CoF2⁺ + NH2 + 2 e⁻ (X = NH2, amido)", "ωB97M-V": 12.76, "PBE0-D3(BJ)": 12.68, "r²SCAN-D4": 12.67, "B2GP-PLYP-D3(BJ)": 12.73, "CCSD(T)": 12.88}, {"member": "e⁻ + CoF2(OH) → CoF2⁺ + OH + 2 e⁻ (X = OH, hydroxo)", "ωB97M-V": 13.26, "PBE0-D3(BJ)": 13.14, "r²SCAN-D4": 13.24, "B2GP-PLYP-D3(BJ)": 13.23, "CCSD(T)": 13.4}], "agreement": {"margin": 0.05, "all methods": {"on_each_member's_sign": {"agree": 5, "disagree": 0}, "on_each_pair's_order": {"agree": 9, "disagree": 0, "too_close_to_tell": 1}}, "PBE0-D3(BJ) against ωB97M-V": {"on_each_member's_sign": {"agree": 5, "disagree": 0}, "on_each_pair's_order": {"agree": 9, "disagree": 0, "too_close_to_tell": 1}, "mean_difference": -0.126, "mean_absolute_difference_as_percent_of_the_mean_size": 1.0, "mean_absolute_difference_in_changes_between_members_as_percent_of_their_mean_size": 13.3}, "r²SCAN-D4 against ωB97M-V": {"on_each_member's_sign": {"agree": 5, "disagree": 0}, "on_each_pair's_order": {"agree": 9, "disagree": 0, "too_close_to_tell": 1}, "mean_difference": -0.026, "mean_absolute_difference_as_percent_of_the_mean_size": 0.7, "mean_absolute_difference_in_changes_between_members_as_percent_of_their_mean_size": 19.6}, "B2GP-PLYP-D3(BJ) against ωB97M-V": {"on_each_member's_sign": {"agree": 5, "disagree": 0}, "on_each_pair's_order": {"agree": 10, "disagree": 0}, "mean_difference": -0.082, "mean_absolute_difference_as_percent_of_the_mean_size": 0.6, "mean_absolute_difference_in_changes_between_members_as_percent_of_their_mean_size": 11.0}, "CCSD(T) against ωB97M-V": {"on_each_member's_sign": {"agree": 5, "disagree": 0}, "on_each_pair's_order": {"agree": 10, "disagree": 0}, "mean_difference": 0.09, "mean_absolute_difference_as_percent_of_the_mean_size": 0.7, "mean_absolute_difference_in_changes_between_members_as_percent_of_their_mean_size": 7.9}}}, {"quantity": "the threshold at 0 K of dissociative attachment, with the electron on what remains, in eV", "methods_and_checks": ["A threshold is the least energy that an electron has to bring for the parts at rest, with no barrier or resonance calculated, and a negative one means that the step gives out energy. Single points in PySCF, in a triple-zeta basis with diffuse functions (quadruple zeta for CCSD(T)), on ωB97X-D3(BJ) structures, with a shared spin–orbit shift and, unless the value is vertical, zero-point energy. A member may never have been made. Each ion has the lowest form that any start reached. Other isomers weren't searched for, and may lie lower. Thresholds of attachment aren't checked against measurements."], "members": [{"member": "e⁻ + CoHF2 → CoF2⁻ + H (X = H)", "note": "In the reference determinant of CCSD(T), CoHF2 is a mixture of spins (⟨S²⟩ is 2.26, against 2.00 for a pure triplet), which makes CCSD(T) and B2GP-PLYP-D3(BJ) less sure. In the reference determinant of CCSD(T), CoF2⁻ is a mixture of spins (⟨S²⟩ is 2.35, against 2.00 for a pure triplet), which makes CCSD(T) and B2GP-PLYP-D3(BJ) less sure.", "ωB97M-V": -0.75, "PBE0-D3(BJ)": -0.66, "r²SCAN-D4": -0.36, "B2GP-PLYP-D3(BJ)": -0.78, "CCSD(T)": -0.58}, {"member": "e⁻ + CoF3 → CoF2⁻ + F (X = F)", "note": "In the reference determinant of CCSD(T), CoF2⁻ is a mixture of spins (⟨S²⟩ is 2.35, against 2.00 for a pure triplet), which makes CCSD(T) and B2GP-PLYP-D3(BJ) less sure.", "ωB97M-V": 0.96, "PBE0-D3(BJ)": 1.16, "r²SCAN-D4": 1.57, "B2GP-PLYP-D3(BJ)": 1.1, "CCSD(T)": 1.23}, {"member": "e⁻ + CoF2Cl → CoF2⁻ + Cl (X = Cl)", "note": "In the reference determinant of CCSD(T), CoF2⁻ is a mixture of spins (⟨S²⟩ is 2.35, against 2.00 for a pure triplet), which makes CCSD(T) and B2GP-PLYP-D3(BJ) less sure.", "ωB97M-V": -0.08, "PBE0-D3(BJ)": 0.24, "r²SCAN-D4": 0.62, "B2GP-PLYP-D3(BJ)": 0.04, "CCSD(T)": 0.12}, {"member": "e⁻ + CoF2(NH2) → CoF2⁻ + NH2 (X = NH2, amido)", "note": "In the reference determinant of CCSD(T), CoF2⁻ is a mixture of spins (⟨S²⟩ is 2.35, against 2.00 for a pure triplet), which makes CCSD(T) and B2GP-PLYP-D3(BJ) less sure.", "ωB97M-V": -0.44, "PBE0-D3(BJ)": -0.18, "r²SCAN-D4": 0.05, "B2GP-PLYP-D3(BJ)": -0.28, "CCSD(T)": -0.17}, {"member": "e⁻ + CoF2(OH) → CoF2⁻ + OH (X = OH, hydroxo)", "note": "In the reference determinant of CCSD(T), CoF2⁻ is a mixture of spins (⟨S²⟩ is 2.35, against 2.00 for a pure triplet), which makes CCSD(T) and B2GP-PLYP-D3(BJ) less sure.", "ωB97M-V": 0.06, "PBE0-D3(BJ)": 0.29, "r²SCAN-D4": 0.62, "B2GP-PLYP-D3(BJ)": 0.22, "CCSD(T)": 0.35}], "agreement": {"margin": 0.05, "all methods": {"on_each_member's_sign": {"agree": 3, "disagree": 1, "too_close_to_tell": 1}, "on_each_pair's_order": {"agree": 9, "disagree": 0, "too_close_to_tell": 1}}, "PBE0-D3(BJ) against ωB97M-V": {"on_each_member's_sign": {"agree": 4, "disagree": 1}, "on_each_pair's_order": {"agree": 9, "disagree": 0, "too_close_to_tell": 1}, "mean_difference": 0.22, "mean_absolute_difference_as_percent_of_the_mean_size": 48.0, "mean_absolute_difference_in_changes_between_members_as_percent_of_their_mean_size": 13.3}, "r²SCAN-D4 against ωB97M-V": {"on_each_member's_sign": {"agree": 3, "disagree": 1, "too_close_to_tell": 1}, "on_each_pair's_order": {"agree": 9, "disagree": 0, "too_close_to_tell": 1}, "mean_difference": 0.55, "mean_absolute_difference_as_percent_of_the_mean_size": 120.1, "mean_absolute_difference_in_changes_between_members_as_percent_of_their_mean_size": 18.9}, "B2GP-PLYP-D3(BJ) against ωB97M-V": {"on_each_member's_sign": {"agree": 4, "disagree": 0, "too_close_to_tell": 1}, "on_each_pair's_order": {"agree": 10, "disagree": 0}, "mean_difference": 0.11, "mean_absolute_difference_as_percent_of_the_mean_size": 26.6, "mean_absolute_difference_in_changes_between_members_as_percent_of_their_mean_size": 10.7}, "CCSD(T) against ωB97M-V": {"on_each_member's_sign": {"agree": 4, "disagree": 1}, "on_each_pair's_order": {"agree": 10, "disagree": 0}, "mean_difference": 0.24, "mean_absolute_difference_as_percent_of_the_mean_size": 52.4, "mean_absolute_difference_in_changes_between_members_as_percent_of_their_mean_size": 7.9}}}]}